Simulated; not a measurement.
{"formula": "Ca3Ni7B2", "space_group": "R-3m", "property": "surface energy and work function", "of": {"face": "(1 0 -1 1)", "terminations": ["Ca, with Ni at 0.32 Å, Ca at 0.63 Å and B at 1.43 Å beneath it as cut", "Ni, with Ca at 0.31 Å and B at 1.11 Å beneath it as cut"]}, "method": {"name": "r²SCAN on a slab", "program": "dft", "known_error": "In our r²SCAN tests, work functions were 0.2 eV too low on average and up to 0.7 (37 faces of 16 crystals), and five elements' mean surface energies within 21% of measurement; compounds' are untested."}, "notes": ["The slab has no spin, so any moment that Ni would take up at the face is left out.", "The surface stress is rough: in our test on one face of a metal, it went from 0.8 to 1.9 N/m with the mesh and the thickness.", "The cut breaks 38.2 Ca–Ni (2.89 to 3.06 Å), 13.6 Ni–Ni (2.62 to 2.73 Å), 8.2 Ca–B (2.95 Å), 8.2 Ca–Ca (3.06 to 3.08 Å) and 5.5 Ni–B (1.99 Å) bonds per nm², for the two new faces together.", "The slab's two sides differ, so its energy and stress are their means, and any pair of numbers is in the order of the terminations.", "The slab is bare and stoichiometric. A learned potential (PET-OMat) chose its cut and starting positions, from which r²SCAN relaxed it, with its middle held. A reconstruction may have been missed, and no other thickness was tried."], "values": {"mean_surface_energy_J_per_m2": 1.55, "work_function_eV": [2.82, 3.17], "mean_tensile_surface_stress_averaged_over_directions_N_per_m": 2.2, "outer_atoms_move_out_from_slab_middle_A": [{"Ca": 0.0}, {"Ni": -0.24}]}, "structure": {"cell": {"a": 5.101, "c": 21.094}, "sites": [["Ca", "3a", 0, 0, 0], ["Ca", "6c", 0, 0, 0.1451], ["Ni", "3b", 0, 0, 0.5], ["Ni", "18h", 0.1624, 0.8376, 0.3979], ["B", "6c", 0, 0, 0.3304]], "relaxed_in": "r²SCAN", "starting_structure": "a measured one from the Crystallography Open Database", "slab": {"atoms": 36, "thickness_A": 13.0, "surface_cell": {"a": 5.1, "b": 7.62, "gamma": 109.5}}}, "ground_state": {"method": "r²SCAN", "program": "dft", "energy_above_hull_meV_per_atom": 0, "magnetic_order": "none"}, "notes_on_the_results": {"notes": ["Another cut of this face gives 1.54 J/m²."]}, "run_times": {"this_property": ["The learned potential PET-OMat, first guess at the structure, which DFT may not use (12 atoms): 11 s on 4 vCPUs (Intel Xeon).", "The learned potential PET-OMat, screening and relaxations of candidate slabs, 3 runs (at most 112 atoms): from 48 s (1 face) to 5.6 min (13 faces) on 16 vCPUs, summing to 7.2 min.", "r²SCAN relaxation in a fixed cell, 7 runs (cell with vacuum): from 23 s (24 atoms, 64 k-points, 4 steps) to 4.1 min (72 atoms, 20 k-points, 6 steps) on 16 vCPUs (AMD EPYC), summing to 14 min.", "r²SCAN single point, 13 runs: from 22 s (24 atoms, 121 k-points, cell with vacuum) to 4.7 min (72 atoms, 48 k-points, cell with vacuum) on 16 vCPUs, summing to 25 min.", "Together these used 12 vCPU-hours.", "These runs were for 7 cuts of its faces together."]}}